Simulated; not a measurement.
{"formula": "La4Cu6MnS10", "space_group": "P-1", "property": "magnetic order and moments", "units": {"net spin moment": "μB per formula unit", "spin moment of Mn": "μB"}, "notes": ["An atom's calculated moment is the spin within a sphere whose radius is about 0.4 of its shortest bond. That isn't what is measured: in an ionic crystal it leaves out part of the ion's spin, a tenth in one test. So no difference from a measured moment is worked out.", "The measured volume is a single paper's, mostly at room temperature, and other papers' can differ from it by 1 or 2%.", "A ground state's magnetic order is among collinear orders.", "A ground state's net spin moment is of the spins alone.", "A ground state's spin moment of Mn is of the spin within an atomic sphere.", "A hybrid's magnetic order is among a few collinear orders from r²SCAN's search.", "The starting structure is a measured one from the Crystallography Open Database, with 21 atoms in the primitive cell.", "The ground states with a U are in PBE+U (U = 3.9 eV on Mn).", "Each ground state has the lowest of a few collinear magnetic orders, which needn't be the real crystal's.", "A method without structure_from relaxed the crystal itself. Its time sums all of its runs on this crystal, with any search of magnetic orders. A method with structure_from starts from that ground state, whose runs its time leaves out, and so does one with relaxed_again_from, which then relaxes the crystal by its own method. Runs on elements and free atoms, which many crystals share, are mostly left out too. Machines differ, so like runs' times can differ severalfold. K-points are counted before symmetry."], "caution": "Some of these results are doubtful; see the notes after them.", "calculated": {"the local density approximation": [{"method": "LDA", "program": "our DFT code", "qualified_as": {"net spin moment": "in its own antiferromagnetic order"}, "values": {"magnetic order": "antiferromagnetic", "net spin moment": 0.0, "spin moment of Mn": 3.96}, "volume_above_measured_percent": -7.2, "vCPU_hours": 3.9, "longest_run": "Our DFT code, LDA single point with band energies (42 atoms, 60 k-points, bands at 126 k-points, spin-polarised): 2.8 min on 16 vCPUs (AMD EPYC)"}], "GGAs": [{"method": "AM05", "program": "VASP 6.6.1", "qualified_as": {"magnetic order": "undecided"}, "values": {"magnetic order": "ferromagnetic", "net spin moment": 5.0, "spin moment of Mn": 4.09}, "volume_above_measured_percent": -4.0}, {"method": "BLYP", "program": "our DFT code", "qualified_as": {"net spin moment": "in its own antiferromagnetic order"}, "values": {"magnetic order": "antiferromagnetic", "net spin moment": 0.0, "spin moment of Mn": 4.21}, "volume_above_measured_percent": 8.9, "vCPU_hours": 7.1, "longest_run": "Our DFT code, BLYP single point (42 atoms, 60 k-points, spin-polarised): 7.4 min on 32 vCPUs (AMD EPYC)"}, {"method": "PBE", "program": "VASP 6.6.1", "qualified_as": {"magnetic order": "undecided"}, "values": {"magnetic order": "ferromagnetic", "net spin moment": 5.0, "spin moment of Mn": 4.17}, "volume_above_measured_percent": 0.8}, {"method": "PBE", "program": "our DFT code", "qualified_as": {"net spin moment": "in its own antiferromagnetic order"}, "values": {"magnetic order": "antiferromagnetic", "net spin moment": 0.0, "spin moment of Mn": 4.17}, "volume_above_measured_percent": 0.8, "vCPU_hours": 4.3, "longest_run": "Our DFT code, PBE single point (42 atoms, 60 k-points, spin-polarised): 4.1 min on 32 vCPUs (AMD EPYC)"}, {"method": "PBEsol", "program": "our DFT code", "qualified_as": {"net spin moment": "in its own antiferromagnetic order"}, "values": {"magnetic order": "antiferromagnetic", "net spin moment": 0.0, "spin moment of Mn": 4.07}, "volume_above_measured_percent": -4.5, "vCPU_hours": 3.0, "longest_run": "Our DFT code, PBEsol single point with band energies (42 atoms, 60 k-points, bands at 77 k-points, spin-polarised): 2.1 min on 16 vCPUs (AMD EPYC)"}, {"method": "PBEsol", "program": "VASP 6.6.1", "qualified_as": {"net spin moment": "in its own antiferromagnetic order"}, "values": {"magnetic order": "antiferromagnetic", "net spin moment": 0.0, "spin moment of Mn": 4.07}, "volume_above_measured_percent": -4.3}, {"method": "revPBE", "program": "our DFT code", "qualified_as": {"net spin moment": "in its own antiferromagnetic order"}, "values": {"magnetic order": "antiferromagnetic", "net spin moment": 0.0, "spin moment of Mn": 4.22}, "volume_above_measured_percent": 3.4, "vCPU_hours": 4.5, "longest_run": "Our DFT code, revPBE single point (42 atoms, 60 k-points, spin-polarised): 5.2 min on 32 vCPUs (AMD EPYC)"}, {"method": "RPBE", "program": "our DFT code", "qualified_as": {"net spin moment": "in its own antiferromagnetic order"}, "values": {"magnetic order": "antiferromagnetic", "net spin moment": 0.0, "spin moment of Mn": 4.24}, "volume_above_measured_percent": 4.4, "vCPU_hours": 4.8, "longest_run": "Our DFT code, RPBE single point (42 atoms, 60 k-points, spin-polarised): 4.8 min on 32 vCPUs (AMD EPYC)"}], "GGAs with dispersion forces": [{"method": "BEEF-vdW", "program": "VASP 6.6.1", "qualified_as": {"magnetic order": "undecided"}, "caution": "Some of these results are doubtful; see the notes after them.", "values": {"magnetic order": "ferromagnetic", "net spin moment": 5.0, "spin moment of Mn": 4.26}, "volume_above_measured_percent": 3.0}, {"method": "optB86b-vdW", "program": "VASP 6.6.1", "qualified_as": {"magnetic order": "undecided"}, "caution": "Some of these results are doubtful; see the notes after them.", "values": {"magnetic order": "ferromagnetic", "net spin moment": 5.0, "spin moment of Mn": 4.13}, "volume_above_measured_percent": -1.7}, {"method": "optB88-vdW", "program": "VASP 6.6.1", "qualified_as": {"magnetic order": "undecided"}, "caution": "Some of these results are doubtful; see the notes after them.", "values": {"magnetic order": "ferromagnetic", "net spin moment": 5.0, "spin moment of Mn": 4.16}, "volume_above_measured_percent": 0.7}, {"method": "PBE+D3", "program": "our DFT code", "qualified_as": {"net spin moment": "in its own antiferromagnetic order"}, "caution": "Some of these results are doubtful; see the notes after them.", "values": {"magnetic order": "antiferromagnetic", "net spin moment": 0.0, "spin moment of Mn": 4.09}, "volume_above_measured_percent": -3.9, "vCPU_hours": 3.4, "longest_run": "Our DFT code, PBE+D3 single point with band energies (42 atoms, 60 k-points, bands at 77 k-points, spin-polarised): 2.5 min on 16 vCPUs (AMD EPYC)"}, {"method": "rev-vdW-DF2", "program": "VASP 6.6.1", "qualified_as": {"magnetic order": "undecided"}, "caution": "Some of these results are doubtful; see the notes after them.", "values": {"magnetic order": "ferromagnetic", "net spin moment": 5.0, "spin moment of Mn": 4.13}, "volume_above_measured_percent": -1.4}, {"method": "revPBE+D3", "program": "our DFT code", "qualified_as": {"net spin moment": "in its own antiferromagnetic order"}, "caution": "Some of these results are doubtful; see the notes after them.", "values": {"magnetic order": "antiferromagnetic", "net spin moment": 0.0, "spin moment of Mn": 4.09}, "volume_above_measured_percent": -5.8, "vCPU_hours": 4.1, "longest_run": "Our DFT code, revPBE+D3 single point with band energies (42 atoms, 60 k-points, bands at 76 k-points, spin-polarised): 3.6 min on 16 vCPUs (AMD EPYC)"}, {"method": "rVV10", "program": "VASP 6.6.1", "qualified_as": {"magnetic order": "undecided"}, "caution": "Some of these results are doubtful; see the notes after them.", "values": {"magnetic order": "ferromagnetic", "net spin moment": 5.0, "spin moment of Mn": 4.16}, "volume_above_measured_percent": 2.8}, {"method": "vdW-DF-cx", "program": "VASP 6.6.1", "qualified_as": {"magnetic order": "undecided"}, "values": {"magnetic order": "ferromagnetic", "net spin moment": 5.0, "spin moment of Mn": 4.12}, "volume_above_measured_percent": -3.5}, {"method": "vdW-DF2", "program": "VASP 6.6.1", "qualified_as": {"magnetic order": "undecided"}, "values": {"magnetic order": "ferromagnetic", "net spin moment": 5.0, "spin moment of Mn": 4.21}, "volume_above_measured_percent": 12.2}, {"method": "vdW-DF3-opt2", "program": "VASP 6.6.1", "qualified_as": {"magnetic order": "undecided"}, "values": {"magnetic order": "ferromagnetic", "net spin moment": 5.0, "spin moment of Mn": 4.12}, "volume_above_measured_percent": -2.0}], "meta-GGAs": [{"method": "LAK", "program": "VASP 6.6.1", "qualified_as": {"magnetic order": "undecided"}, "values": {"magnetic order": "ferromagnetic", "net spin moment": 5.0, "spin moment of Mn": 4.42}, "volume_above_measured_percent": 6.0}, {"method": "MS2", "program": "VASP 6.6.1", "qualified_as": {"magnetic order": "undecided"}, "values": {"magnetic order": "ferromagnetic", "net spin moment": 5.0, "spin moment of Mn": 4.28}, "volume_above_measured_percent": -1.5}, {"method": "revTPSS", "program": "VASP 6.6.1", "qualified_as": {"magnetic order": "undecided"}, "values": {"magnetic order": "ferromagnetic", "net spin moment": 5.0, "spin moment of Mn": 4.19}, "volume_above_measured_percent": -2.1}, {"method": "r²SCAN", "program": "our DFT code", "qualified_as": {"net spin moment": "in its own antiferromagnetic order"}, "values": {"magnetic order": "antiferromagnetic", "net spin moment": 0.0, "spin moment of Mn": 4.34}, "volume_above_measured_percent": 0.0, "vCPU_hours": 2.2, "longest_run": "Our DFT code, r²SCAN single point with band energies (42 atoms, 48 k-points, bands at 82 k-points, spin-polarised): 2.1 min on 16 vCPUs (AMD EPYC)"}, {"method": "r²SCAN", "program": "VASP 6.6.1", "qualified_as": {"magnetic order": "undecided"}, "values": {"magnetic order": "ferromagnetic", "net spin moment": 5.0, "spin moment of Mn": 4.34}, "volume_above_measured_percent": -0.1}, {"method": "r²SCAN+D3", "program": "our DFT code", "qualified_as": {"net spin moment": "in its own antiferromagnetic order"}, "caution": "Some of these results are doubtful; see the notes after them.", "values": {"magnetic order": "antiferromagnetic", "net spin moment": 0.0, "spin moment of Mn": 4.32}, "volume_above_measured_percent": -1.8, "vCPU_hours": 2.8, "longest_run": "Our DFT code, r²SCAN+D3 single point with band energies (42 atoms, 48 k-points, bands at 82 k-points, spin-polarised): 3.4 min on 16 vCPUs (AMD EPYC)"}, {"method": "r²SCAN+D4", "program": "our DFT code", "qualified_as": {"net spin moment": "in its own antiferromagnetic order"}, "values": {"magnetic order": "antiferromagnetic", "net spin moment": 0.0, "spin moment of Mn": 4.32}, "volume_above_measured_percent": -1.3, "vCPU_hours": 2.2, "longest_run": "Our DFT code, r²SCAN+D4 single point with band energies (42 atoms, 48 k-points, bands at 82 k-points, spin-polarised): 2.3 min on 16 vCPUs (AMD EPYC)"}, {"method": "r²SCAN+rVV10", "program": "our DFT code", "qualified_as": {"net spin moment": "in its own antiferromagnetic order"}, "values": {"magnetic order": "antiferromagnetic", "net spin moment": 0.0, "spin moment of Mn": 4.32}, "volume_above_measured_percent": -1.5, "vCPU_hours": 2.9, "longest_run": "Our DFT code, r²SCAN+rVV10 single point with band energies (42 atoms, 48 k-points, bands at 82 k-points, spin-polarised): 3.8 min on 16 vCPUs (Intel Xeon)"}, {"method": "SCAN", "program": "VASP 6.6.1", "qualified_as": {"magnetic order": "undecided"}, "caution": "Some of these results are doubtful; see the notes after them.", "values": {"magnetic order": "ferromagnetic", "net spin moment": 5.0, "spin moment of Mn": 4.33}, "volume_above_measured_percent": -0.5}], "functionals with a Hubbard U": [{"method": "PBE+U", "program": "our DFT code", "qualified_as": {"net spin moment": "in its own antiferromagnetic order"}, "values": {"magnetic order": "antiferromagnetic", "net spin moment": 0.0, "spin moment of Mn": 4.44}, "volume_above_measured_percent": 1.5, "vCPU_hours": 3.5, "longest_run": "Our DFT code, PBE+U single point with band energies (42 atoms, 60 k-points, bands at 36 k-points, spin-polarised): 3.0 min on 16 vCPUs (AMD EPYC)"}, {"method": "PBEsol with its own U and V", "program": "our DFT code", "structure_from": "r²SCAN", "calculation": "linear response for U and V", "magnetic_order_of_its_ground_state": "antiferromagnetic", "values": {"spin moment of Mn": 4.47}, "vCPU_hours": 22, "longest_run": "Our DFT code, PBEsol+U+V self-consistent Hubbard parameters by DFPT with ground states and bands (42 atoms, 4 k-points, 2-point q-mesh, spin-polarised): 22 min on 60 vCPUs (AMD EPYC)"}], "hybrid functionals": [{"method": "B3LYP", "program": "our DFT code", "qualified_as": {"magnetic order": "undecided", "net spin moment": "in its own antiferromagnetic order"}, "values": {"magnetic order": "antiferromagnetic", "net spin moment": 0.0, "spin moment of Mn": 4.43}, "volume_above_measured_percent": 6.4, "vCPU_hours": 15, "longest_run": "Our DFT code, B3LYP single point (42 atoms, 4 k-points, spin-polarised): 12 min on 32 vCPUs (Intel Xeon)"}, {"method": "HSE06", "program": "our DFT code", "qualified_as": {"magnetic order": "undecided", "net spin moment": "in its own antiferromagnetic order"}, "values": {"magnetic order": "antiferromagnetic", "net spin moment": 0.0, "spin moment of Mn": 4.44}, "volume_above_measured_percent": 0.6, "vCPU_hours": 17, "longest_run": "Our DFT code, HSE06 single point (42 atoms, 4 k-points, spin-polarised): 17 min on 32 vCPUs (Intel Xeon)"}, {"method": "HSE06+D3", "program": "our DFT code", "qualified_as": {"magnetic order": "undecided", "net spin moment": "in its own antiferromagnetic order"}, "caution": "Some of these results are doubtful; see the notes after them.", "values": {"magnetic order": "antiferromagnetic", "net spin moment": 0.0, "spin moment of Mn": 4.41}, "volume_above_measured_percent": -3.8, "vCPU_hours": 13, "longest_run": "Our DFT code, HSE06+D3 single point (42 atoms, 4 k-points, spin-polarised): 9.6 min on 32 vCPUs (AMD EPYC)"}, {"method": "HSEsol", "program": "our DFT code", "qualified_as": {"magnetic order": "undecided", "net spin moment": "in its own antiferromagnetic order"}, "values": {"magnetic order": "antiferromagnetic", "net spin moment": 0.0, "spin moment of Mn": 4.39}, "volume_above_measured_percent": -2.8, "vCPU_hours": 94, "longest_run": "Our DFT code, HSEsol relaxation (42 atoms, 4 k-points, spin-polarised, 7 steps): 92 min on 32 vCPUs (Intel Xeon)"}, {"method": "PBE0", "program": "our DFT code", "qualified_as": {"magnetic order": "undecided", "net spin moment": "in its own antiferromagnetic order"}, "values": {"magnetic order": "antiferromagnetic", "net spin moment": 0.0, "spin moment of Mn": 4.44}, "volume_above_measured_percent": 0.6, "vCPU_hours": 13, "longest_run": "Our DFT code, PBE0 single point (42 atoms, 4 k-points, spin-polarised): 11 min on 32 vCPUs (AMD EPYC)"}, {"method": "r²SCAN0", "program": "our DFT code", "qualified_as": {"magnetic order": "undecided", "net spin moment": "in its own antiferromagnetic order"}, "values": {"magnetic order": "antiferromagnetic", "net spin moment": 0.0, "spin moment of Mn": 4.5}, "volume_above_measured_percent": 0.6, "vCPU_hours": 14, "longest_run": "Our DFT code, r²SCAN0 single point (42 atoms, 4 k-points, spin-polarised): 12 min on 32 vCPUs (Intel Xeon)"}, {"method": "r²SCANh", "program": "our DFT code", "qualified_as": {"magnetic order": "undecided", "net spin moment": "in its own antiferromagnetic order"}, "values": {"magnetic order": "antiferromagnetic", "net spin moment": 0.0, "spin moment of Mn": 4.42}, "volume_above_measured_percent": 0.2, "vCPU_hours": 14, "longest_run": "Our DFT code, r²SCANh single point (42 atoms, 4 k-points, spin-polarised): 9.9 min on 32 vCPUs (AMD EPYC)"}]}, "without_a_value": [{"methods": ["r²SCAN in ABINIT"], "why": "It gave no result. It was stopped before it finished."}, {"methods": ["r²SCAN-L in VASP"], "why": "Our set-up doesn't run it."}, {"methods": ["OFR2 in VASP"], "why": "Our set-up doesn't run it."}, {"methods": ["linear response for U and V in r²SCAN"], "why": "Our set-up doesn't run it: At this cell's size and symmetry, the linear response could outlast the time that a run is given here."}], "notes_on_the_results": {"notes_on_several_methods": [{"methods": ["PBE in VASP 6.6.1", "BEEF-vdW", "optB86b-vdW", "optB88-vdW", "rev-vdW-DF2", "rVV10", "r²SCAN in VASP 6.6.1", "SCAN"], "note": "The rougher runs and the final ones disagree by far more than their k-points explain, so they probably reached different fillings of the orbitals. So the differences from parallel spins in the list aren't couplings of the spins and aren't counted as such, and the order is in doubt."}, {"methods": ["PBE+D3", "revPBE+D3", "r²SCAN+D3", "HSE06+D3"], "note": "D3's coefficients change steeply with this crystal's size, which may have given it a false cell, energy, modulus or magnetic order."}]}}